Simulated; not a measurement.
{"formula": "Zn4P6N12S", "space_group": "I-43m", "property": "orbital make-up of the electronic states", "method": {"name": "r²SCAN, with Löwdin's projections of the states", "program": "our DFT code", "known_error": "In our tests on 61 crystals, our DFT code and VASP agreed within 0.05 eV on a centre and 1 point on a share nine times in ten, but another choice of orbitals often changes a share by 10 to 60% of itself, and typically moves a centre by 0.1 eV, or by 0.3 for an early metal's d and 0.7 for a metal's p."}, "notes": ["Our DFT code projects the states on free atoms' orbitals, made orthogonal by Löwdin's method, and our own script averages over energy, so counts and shares are approximate.", "A shell's centre is the mean energy of the middle 80% of its filled states, over all its element's atoms, and its marks are the means around their 10% and 90% points. Its count includes its share of the bonds, so a formally empty shell has one too.", "What a shell has below the lowest energy that is counted, as in the 2s bands of N, O and F, is left out, so its count can be short.", "In our tests against measurement (in arXiv:1505.05245 and arXiv:2007.11150), r²SCAN put the d states of Zn and Cd 1.6 to 3.2 eV too high.", "Energies are from the valence-band top, and states are counted down to −12 eV, or −17 for Zn 3d. A shell may have gaps between its marks, so its centre is a mean and needn't be a level. Weight in a distant band can pull a mark far out, and the centre too.", "The shares of the highest filled and the lowest empty state are means over any states that are degenerate with them. Those within 0.3 eV can differ, since a flatter band nearby can outweigh that state.", "The remaining notes are on the crystal's structure and ground state.", "The gap in r²SCAN is typically 20 to 30% too narrow, by our tests."], "caution": "Some of these results are doubtful; see the notes after them.", "structure": {"cell": {"a": 8.177}, "sites": [["Zn", "8c", 0.1658, 0.1658, 0.1658], ["P", "12d", 0.25, 0.5, 0], ["N", "24g", 0.1402, 0.1402, 0.41], ["S", "2a", 0, 0, 0]], "relaxed_in": "r²SCAN", "starting_structure": "a calculated one from the Materials Project"}, "values": {"filled_shells": {"Zn 3d": {"electrons_per_atom": 10.0, "centre_eV": -5.04, "lower_mark_eV": -5.8, "upper_mark_eV": -3.3}, "P 3p": {"electrons_per_atom": 1.4, "centre_eV": -6.69, "lower_mark_eV": -9.8, "upper_mark_eV": -2.6}, "N 2p": {"electrons_per_atom": 4.5, "centre_eV": -3.56, "lower_mark_eV": -8.4, "upper_mark_eV": -0.5}, "S 3p": {"electrons_per_atom": 5.2, "centre_eV": -2.06, "lower_mark_eV": -5.2, "upper_mark_eV": -0.6}}, "shares_within_0.3_eV_of_the_valence_band_top_percent": {"N 2p": 88, "Zn 3d": 5, "S 3p": 2, "P 3p": 1, "the rest": 4}, "shares_within_0.3_eV_of_the_conduction_band_bottom_percent": {"P 3p": 10, "N 2p": 6, "the rest": 83}, "shares_of_the_highest_filled_state_percent": {"N 2p": 92, "Zn 3d": 5, "the rest": 3}, "shares_of_the_lowest_empty_state_percent": {"N 2p": 3, "the rest": 97}}, "ground_state": {"method": "r²SCAN", "program": "our DFT code", "energy_above_hull_meV_per_atom": 0, "magnetic_order": "none"}, "notes_on_the_results": {"notes": ["The rest of the states lies in shells that aren't named, such as most elements' outer s, or in no orbital, as between the atoms. At the conduction-band bottom it is so large that the named shells are a poor description. Most metals' empty p shells aren't projected on, so their neighbours' counts and shares take in part of that weight."]}, "run_times": {"this_property": ["Our DFT code, r²SCAN single point with density of states (23 atoms, 5×5×5 k-mesh, 10×10×10 k-mesh for the density of states): 15 s on 16 vCPUs (AMD EPYC)."]}}